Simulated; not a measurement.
{"title": "The residual resistivity of amorphous Ti48Si12C40", "composition, at.%": {"Ti": 47.9, "Si": 12.1, "C": 40.0}, "series": ["The residual resistivity of amorphous Ti–Si–C with Ti:Si about 4:1", "The residual resistivity of amorphous Ti–Si–C with about 40 at.% C"], "method": "The Kubo–Greenwood formula, summed by our own script on the levels and velocities of plane-wave PAW DFT in VASP 6.6.1, in r²SCAN, PBEsol and LDA, all on structures that PBEsol relaxed at 520 eV on 2×2×2 k-points. Each method has one self-consistent run on each cell, on 8 other inequivalent k-points, at 400 eV, with a Gaussian smearing of 0.1 eV and the PBE PAW datasets C, Si and Ti_pv. The runs have no spin, and no moments were tried. A periodic cell conducts perfectly by itself, so each one's conductivity, as a mean over directions, was summed with an added scattering rate η of 0.1 to 0.5 eV (a Lorentzian's half width), and fitted to 1/(ρ + aη) + cη. The result is the cells' mean ρ, and the extrapolation is our own. The atoms are at rest, so it leaves out phonons, as well as grain boundaries, surfaces, spin–orbit coupling and localisation beyond the cell.", "structures found by": "Three glasses of 140 atoms in a cube were quenched on the learned potential PET-MAD-XS, which has no spin, with every mass set to 40 u. Each random packing was held at 4200 K for 4 ps, cooled to 1260 K at a fixed volume, in 20 ps, and then further at zero pressure. The learned potential PET-MAD relaxed its atoms, and PBEsol then relaxed those and its volume. That is a far faster quench than any real one, and a deposited film may be less dense, differently ordered, partly crystalline or of several phases.", "our tests": "We haven't tested the size of the glass's cell, or the speed of its quench.", "lab check": "This method missed its lab check on glasses. r²SCAN (or PBEsol, for one with moments) was off by a factor of 1.5 on average, where our limit for passing is 1.35, against the measured resistivities of 14 amorphous alloys of transition metals with Si, Al or N. It was too low for 12 of them, and sevenfold too low for the richest in Si. It also put two of Ti with Si in the wrong order, among three pairs that differ only in composition. All were of two elements, only one had N, and none had Cu, Ru, Rh, Ir, B, C, O or two transition metals.", "results": {"r²SCAN": {"the residual resistivity, in µΩ·cm": 235, "the same from each cell alone, µΩ·cm": [230, 238, 236], "the same from η of 0.2 to 0.6 eV, µΩ·cm": 235, "states at the Fermi level, per eV and atom": 0.43}, "PBEsol": {"the residual resistivity, in µΩ·cm": 224, "the same from each cell alone, µΩ·cm": [222, 228, 223], "the same from η of 0.2 to 0.6 eV, µΩ·cm": 224, "states at the Fermi level, per eV and atom": 0.47}, "LDA": {"the residual resistivity, in µΩ·cm": 223, "the same from each cell alone, µΩ·cm": [221, 227, 222], "the same from η of 0.2 to 0.6 eV, µΩ·cm": 223, "states at the Fermi level, per eV and atom": 0.48}}, "the methods' range, as % of their mean": 5, "each element's rough share of the states at the Fermi level within the atoms' spheres, in r²SCAN, %": {"Ti": 90, "Si": 2, "C": 7}, "the relaxed cells, in PBEsol": {"density, g/cm³": 4.44, "shortest and typical distance from an atom of the first element to the nearest of the second, Å": {"Si–Si": [2.3, 2.45], "Si–C": [1.82, 1.95], "Si–Ti": [2.42, 2.52], "C–C": [1.38, 1.98], "C–Ti": [1.95, 2.08], "Ti–Ti": [2.41, 2.78]}}, "the first cell": {"vectors, Å": [[11.78, 0.0, 0.0], [0.0, 11.78, 0.0], [0.0, 0.0, 11.78]], "atoms, Å": [["C", 11.02, 4.78, 0.57], ["C", 10.8, 9.12, 9.29], ["C", 9.8, 2.42, 9.05], ["C", 3.47, 8.06, 0.3], ["C", 6.99, 9.95, 1.51], ["C", 7.13, 0.94, 2.59], ["C", 0.51, 6.07, 7.28], ["C", 11.12, 6.49, 3.42], ["C", 4.27, 7.21, 5.75], ["C", 10.15, 9.98, 1.13], ["C", 1.93, 8.05, 9.27], ["C", 3.46, 0.91, 2.81], ["C", 7.58, 7.4, 4.77], ["C", 1.07, 4.11, 2.99], ["C", 11.32, 11.6, 8.19], ["C", 0.72, 9.51, 3.44], ["C", 4.79, 7.24, 9.18], ["C", 0.4, 11.62, 9.34], ["C", 1.23, 3.59, 9.11], ["C", 4.62, 10.4, 8.64], ["C", 10.29, 1.06, 2.0], ["C", 5.43, 6.66, 6.5], ["C", 3.67, 1.73, 10.36], ["C", 0.33, 7.76, 0.81], ["C", 10.3, 8.31, 10.34], ["C", 9.22, 5.09, 7.37], ["C", 5.91, 3.21, 8.47], ["C", 6.52, 4.2, 9.43], ["C", 3.8, 4.03, 6.9], ["C", 9.92, 1.55, 10.23], ["C", 7.85, 2.42, 6.58], ["C", 6.54, 7.27, 11.64], ["C", 1.36, 2.71, 7.97], ["C", 0.71, 9.02, 6.57], ["C", 3.31, 10.84, 8.98], ["C", 9.7, 10.64, 11.74], ["C", 3.72, 2.31, 2.73], ["C", 9.14, 6.8, 1.27], ["C", 6.0, 5.36, 6.37], ["C", 4.14, 10.59, 4.46], ["C", 2.32, 5.38, 0.37], ["C", 0.76, 1.2, 5.35], ["C", 8.48, 7.64, 2.16], ["C", 8.08, 11.68, 8.43], ["C", 11.14, 9.42, 3.94], ["C", 7.47, 3.51, 10.43], ["C", 10.58, 6.72, 4.71], ["C", 9.06, 8.33, 6.89], ["C", 4.74, 1.13, 6.81], ["C", 0.7, 0.49, 4.08], ["C", 6.24, 0.84, 3.67], ["C", 1.22, 6.04, 6.03], ["C", 2.34, 7.19, 3.26], ["C", 3.37, 0.98, 6.63], ["C", 5.4, 7.49, 2.69], ["C", 1.89, 9.82, 6.51], ["Si", 3.0, 6.48, 9.18], ["Si", 1.24, 2.17, 0.11], ["Si", 3.99, 3.61, 4.15], ["Si", 1.41, 11.44, 0.91], ["Si", 7.29, 4.16, 3.78], ["Si", 9.37, 11.28, 5.1], ["Si", 4.91, 4.42, 0.74], ["Si", 9.31, 4.86, 1.3], ["Si", 9.61, 3.69, 3.46], ["Si", 6.39, 1.18, 0.56], ["Si", 11.42, 2.62, 6.06], ["Si", 3.52, 10.44, 0.56], ["Si", 6.43, 7.97, 9.92], ["Si", 9.56, 5.77, 9.14], ["Si", 5.91, 10.25, 5.01], ["Si", 7.26, 3.83, 0.52], ["Si", 6.91, 10.77, 11.61], ["Ti", 10.39, 6.64, 6.7], ["Ti", 8.88, 6.23, 3.62], ["Ti", 4.52, 0.97, 4.66], ["Ti", 10.56, 9.69, 7.29], ["Ti", 11.37, 3.15, 1.72], ["Ti", 3.7, 1.45, 0.74], ["Ti", 0.71, 7.75, 4.57], ["Ti", 2.34, 7.68, 6.97], ["Ti", 7.84, 1.7, 4.63], ["Ti", 7.06, 8.64, 3.18], ["Ti", 6.74, 6.23, 1.58], ["Ti", 10.79, 0.7, 0.07], ["Ti", 9.48, 1.09, 7.35], ["Ti", 2.96, 3.78, 10.61], ["Ti", 2.4, 11.06, 3.38], ["Ti", 8.8, 8.17, 8.93], ["Ti", 5.39, 8.68, 0.85], ["Ti", 8.43, 8.69, 0.28], ["Ti", 6.71, 10.36, 9.22], ["Ti", 5.78, 2.68, 2.45], ["Ti", 1.21, 9.85, 8.58], ["Ti", 5.04, 5.21, 8.21], ["Ti", 8.64, 11.27, 1.91], ["Ti", 0.75, 5.95, 1.97], ["Ti", 4.0, 8.43, 4.07], ["Ti", 1.77, 2.14, 3.55], ["Ti", 2.55, 3.81, 1.64], ["Ti", 4.79, 11.73, 10.39], ["Ti", 3.68, 6.51, 1.86], ["Ti", 5.42, 11.21, 2.37], ["Ti", 4.61, 6.43, 11.1], ["Ti", 8.61, 2.19, 1.77], ["Ti", 10.66, 8.27, 2.22], ["Ti", 3.87, 2.37, 8.3], ["Ti", 7.89, 1.29, 10.21], ["Ti", 1.46, 0.61, 7.39], ["Ti", 7.65, 6.72, 6.66], ["Ti", 5.77, 3.41, 6.16], ["Ti", 1.86, 8.7, 1.88], ["Ti", 2.15, 0.15, 10.37], ["Ti", 8.13, 3.57, 8.33], ["Ti", 11.39, 11.11, 2.6], ["Ti", 11.58, 9.47, 11.46], ["Ti", 11.12, 4.1, 8.03], ["Ti", 7.85, 10.15, 6.83], ["Ti", 7.51, 5.72, 10.58], ["Ti", 10.55, 1.43, 4.05], ["Ti", 10.55, 6.67, 11.54], ["Ti", 3.68, 8.92, 10.03], ["Ti", 0.04, 7.21, 9.0], ["Ti", 9.14, 3.86, 5.83], ["Ti", 0.24, 10.7, 5.34], ["Ti", 0.6, 4.61, 10.84], ["Ti", 5.42, 2.82, 10.56], ["Ti", 5.87, 6.28, 4.42], ["Ti", 6.54, 1.22, 7.68], ["Ti", 9.78, 11.02, 9.65], ["Ti", 2.11, 4.79, 7.67], ["Ti", 9.67, 3.62, 10.84], ["Ti", 2.41, 2.75, 6.02], ["Ti", 2.76, 5.75, 4.77], ["Ti", 3.71, 10.66, 6.64], ["Ti", 0.06, 1.88, 9.47], ["Ti", 11.7, 4.77, 4.54], ["Ti", 9.42, 8.61, 4.9], ["Ti", 5.31, 8.43, 7.57], ["Ti", 1.81, 7.14, 11.29]]}, "notes_on_the_results": {"doubts": ["Up to 36 of a cell's light atoms ended within 1.6 Å of another, and so are bonded to each other."]}, "run_times": ["melting and quenching, on the learned potential PET-MAD-XS, 3 runs (140 atoms): 1,186 to 1,241 s each on 4 vCPUs (AMD EPYC).", "relaxations with the learned potential PET-MAD, and not DFT, 3 runs (140 atoms): 45 to 74 s each on 4 vCPUs (AMD EPYC).", "PBEsol relaxation, in VASP, 7 runs (140 atoms): 393 to 3,083 s each on 32 vCPUs (AMD EPYC, Intel Xeon).", "r²SCAN single point with optical matrix elements, in VASP, 3 runs (140 atoms): 1,092 to 1,226 s each on 32 vCPUs (AMD EPYC, Intel Xeon).", "PBEsol single point with optical matrix elements, in VASP, 3 runs (140 atoms): 642 to 1,110 s each on 32 vCPUs (AMD EPYC).", "LDA single point with optical matrix elements, in VASP, 3 runs (140 atoms): 833 to 1,071 s each on 32 vCPUs (AMD EPYC, Intel Xeon)."]}